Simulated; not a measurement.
{"material": "amorphous SiO₂/largely crystalline HfO₂ with an oxide layer of 75% Ta and 25% V", "family": "dipole layers between amorphous silica and largely crystalline hafnia", "design": {"dopant": "Ta", "codopant": "V", "share": 25}, "added_cations_1e14_per_cm2": {"Ta": 5.44, "V": 1.81}, "method": "Learned potentials made this structure. NEP89 quenched the two films, and PET-MAD relaxed them, and then, with every mass set to 25 u, melted the middle of the stack at 5000 K, held it at 3200 K for 4.5 ps, cooled it to 1400 K in 9 ps and then to 100 K, and relaxed it. r²SCAN at 500 eV (PAW, Γ point, dipole correction) then relaxed it for up to 12 steps, towards 0.12 eV/Å. Atoms tagged 0 stayed where the potentials put them, and those tagged 2 moved as one body. The undoped stacks' and crystalline oxides' values were calculated beforehand in the DFT code, with the same PAW files. A threshold shift is the vacuum step of a blank, which is the same stack with a layer of HfO₂, less this stack's.", "check_against_measurements": "This method missed its check: for six elements, differences between mean shifts were 0.32 V off, where 0.25 was allowed and predicting no change gives 0.44. That supports a large change's direction, and not its size. The other quantities are unchecked. No measured shift was compared for V.", "limits": "There is no silicon channel, gate metal or fixed charge, and the layer was put at the interface by hand. The potentials have no explicit long-range electrostatics. PET-MAD's energies favour large dipoles more than r²SCAN's do, so it probably exaggerates differences between layers. The slab's free faces can set its gap. The melt's height is fixed by an assumed volume for each oxide, which the added thickness mostly repeats.", "note": "This is one small glass. Its step scatters from glass to glass by 0.6 to 1.2 V, depending on the layer, so only the mean of many is a prediction. A state's shares are as the DFT code divides it among the atoms, and another division would give other shares.", "zero_of_the_shifts": "The blank only adds HfO₂ to HfO₂, which should shift nothing, yet its vacuum step lies 0.26 ± 0.05 V from that of the stack with no layer, for an unknown cause. So the zero of these shifts is unsure by about that much, and those from the blank were mostly more negative than the measured ones. This layer's mean shift is negative from the blank and positive from the stack with no layer, so the calculation doesn't show which way it moves a threshold.", "threshold_shift_of_all_cells_V": {"mean": -0.199, "standard_error": 0.051, "cells": 126, "mean_from_the_stack_with_no_layer": 0.058}, "r2SCAN": {"vacuum_step_hafnia_less_silica_eV": -1.327, "slab_gap_eV": 2.81, "highest_filled_state_shares": {"O": 0.95, "Si": 0.0, "Hf": 0.05, "V": 0.0, "Ta": 0.0}, "lowest_empty_state_shares": {"O": 0.27, "Si": 0.0, "Hf": 0.01, "V": 0.68, "Ta": 0.04}, "threshold_shift_V": -0.266, "largest_force_left_eV_per_angstrom": 0.073, "dopants": {"Ta": {"effective_coordination_number": 5.09, "oxygen_bond_angstrom": 1.93, "share_of_its_oxygens_on_Si": 0.3, "share_of_its_oxygens_on_Hf": 0.5}, "V": {"effective_coordination_number": 3.91, "oxygen_bond_angstrom": 1.705, "share_of_its_oxygens_on_Si": 0.25, "share_of_its_oxygens_on_Hf": 0.12}}, "Si_O_Si_bridges": 42, "oxygens_on_one_Si": 12, "O_O_bonds": 0}, "structure_from_the_learned_potentials": {"cell_angstrom": [10.5, 10.5, 30.0], "elements": "O O O Si O Si O Si O O O Si Si O Si O Si O O Si O O O Si Si O O O Si Si O Si O Si O Si O Si O Si O O Si O Si O O O O Si O O O O O O O O O O Si O Si O Si O O O O O Si O O O O O Hf O Hf Hf Hf Hf O O O O Hf O O Hf O O Hf O O Hf O O Hf O O O Hf O O O O Hf O Hf Hf O O O Hf O Hf O Hf O Hf O O Hf O O O O O O O O O O Hf Hf O Hf O Hf O O Hf O O O O O O V O O O O O O Ta Ta O O Ta Ta O V O O O Ta O Ta O O", "tags": "0001011001011100000101101101110001101010100110110100101011000011010100011111211122112121222222122211211121212212221112121112222121121121221221121111111111111111111111111111", "positions_angstrom": [[5.747, 2.725, 7.801], [1.735, 3.892, 5.832], [0.318, 4.396, 7.979], [6.171, 3.18, 9.348], [6.294, 5.914, 7.661], [3.411, 3.965, 10.808], [2.107, 3.925, 9.852], [0.259, 4.372, 6.351], [9.318, 0.576, 5.571], [10.233, 4.704, 13.579], [5.131, 6.697, 5.565], [8.761, 8.133, 12.538], [0.801, 4.823, 9.493], [8.015, 4.236, 12.108], [8.843, 1.992, 6.231], [10.344, 5.91, 5.948], [7.461, 5.685, 8.763], [9.013, 8.357, 6.21], [1.593, 8.544, 7.935], [6.318, 7.617, 10.986], [6.5, 4.325, 5.61], [5.45, 8.684, 10.123], [1.472, 0.056, 11.595], [5.953, 2.95, 6.212], [1.488, 7.946, 9.419], [5.575, 6.768, 12.164], [3.918, 0.04, 8.797], [10.248, 4.648, 10.75], [9.451, 5.04, 12.146], [4.157, 8.916, 9.182], [9.634, 3.344, 5.741], [9.035, 6.769, 6.412], [1.346, 0.962, 8.603], [1.925, 0.04, 13.148], [4.971, 1.476, 15.297], [6.416, 5.857, 6.032], [0.276, 8.655, 10.19], [2.049, 9.017, 6.452], [6.771, 2.295, 10.6], [10.226, 0.905, 8.634], [7.069, 6.526, 10.061], [4.352, 7.884, 7.904], [3.193, 3.701, 6.56], [1.248, 6.371, 9.402], [10.469, 5.356, 15.109], [0.735, 9.336, 5.595], [2.913, 8.362, 10.076], [4.054, 0.203, 18.634], [9.304, 1.963, 7.8], [7.222, 2.77, 12.132], [8.743, 6.346, 7.985], [9.842, 10.011, 7.907], [3.384, 0.672, 13.33], [4.4, 3.028, 5.647], [7.445, 8.507, 11.697], [3.531, 5.275, 7.041], [4.807, 3.874, 9.946], [3.35, 2.886, 11.995], [7.236, 1.981, 5.896], [2.794, 10.474, 6.56], [9.833, 9.723, 6.307], [7.792, 6.409, 5.457], [0.057, 9.994, 11.058], [8.411, 1.844, 12.832], [3.943, 6.858, 6.668], [9.841, 0.685, 10.201], [7.516, 4.09, 9.08], [9.687, 9.47, 12.327], [2.828, 7.73, 5.854], [3.059, 2.506, 7.682], [2.815, 0.906, 7.912], [5.911, 2.629, 13.053], [0.188, 3.155, 18.647], [5.676, 0.375, 20.608], [9.144, 5.546, 20.822], [0.516, 8.67, 19.183], [0.469, 5.668, 24.112], [8.451, 8.099, 14.114], [8.284, 6.58, 17.289], [0.654, 1.747, 20.152], [2.22, 8.332, 23.008], [7.467, 5.668, 24.112], [0.988, 4.663, 16.222], [0.717, 0.886, 13.901], [7.469, 6.921, 22.529], [5.648, 8.091, 20.804], [9.218, 8.332, 23.011], [4.614, 2.741, 18.852], [7.466, 4.197, 22.725], [5.715, 3.081, 23.015], [0.467, 9.447, 22.725], [9.216, 4.52, 24.54], [7.469, 0.416, 24.118], [7.466, 1.67, 22.537], [2.766, 3.507, 17.564], [0.468, 0.415, 24.119], [5.722, 9.769, 24.54], [2.218, 4.518, 24.542], [9.151, 4.209, 19.318], [2.284, 2.804, 20.848], [7.47, 9.449, 22.721], [7.433, 0.01, 18.924], [7.406, 6.679, 20.497], [6.087, 9.582, 14.367], [5.713, 1.713, 24.491], [8.567, 0.103, 15.267], [2.216, 6.961, 24.48], [0.394, 6.972, 20.322], [5.718, 6.963, 24.482], [3.966, 5.668, 24.111], [3.907, 1.492, 20.326], [3.964, 4.195, 22.722], [9.216, 9.767, 24.543], [9.219, 1.711, 24.491], [2.226, 9.72, 18.498], [9.088, 8.132, 20.805], [1.292, 2.581, 16.609], [2.215, 1.708, 24.493], [9.044, 9.258, 19.041], [5.715, 4.522, 24.537], [5.625, 9.479, 19.094], [1.948, 5.874, 19.404], [9.869, 6.15, 18.556], [2.216, 3.078, 23.017], [0.467, 6.92, 22.527], [3.968, 6.921, 22.527], [2.22, 9.766, 24.538], [5.686, 5.519, 20.696], [9.22, 6.961, 24.484], [9.502, 0.446, 20.133], [8.888, 8.58, 17.021], [0.468, 1.668, 22.535], [2.223, 7.801, 20.969], [4.35, 4.555, 13.884], [9.216, 3.08, 23.016], [3.925, 6.86, 20.318], [3.965, 1.669, 22.535], [5.72, 8.332, 23.008], [9.273, 2.842, 20.872], [3.97, 0.415, 24.118], [3.972, 9.448, 22.724], [5.813, 2.912, 20.954], [7.568, 1.411, 20.399], [0.468, 4.195, 22.725], [9.295, 6.666, 12.107], [3.409, 7.086, 13.855], [7.459, 2.937, 19.028], [3.678, 9.372, 15.658], [6.088, 9.77, 16.893], [4.206, 5.962, 12.954], [7.358, 7.928, 18.906], [6.811, 7.256, 16.11], [3.874, 8.222, 18.868], [2.139, 0.307, 20.306], [1.3, 0.964, 17.916], [7.34, 5.318, 18.684], [2.124, 7.964, 15.296], [7.524, 8.885, 15.551], [1.495, 8.875, 16.766], [1.764, 9.083, 13.784], [4.03, 2.47, 13.792], [2.633, 5.308, 17.718], [9.039, 5.477, 15.85], [5.063, 10.284, 15.551], [2.562, 2.626, 14.998], [2.989, 6.561, 16.404], [4.361, 5.394, 18.626], [9.47, 1.355, 14.317], [3.299, 5.439, 11.555], [5.781, 4.04, 19.376], [0.647, 6.825, 14.9], [9.921, 2.531, 15.645]]}, "structure_after_r2SCAN": {"cell_angstrom": [10.5, 10.5, 30.0], "elements": "O O O Si O Si O Si O O O Si Si O Si O Si O O Si O O O Si Si O O O Si Si O Si O Si O Si O Si O Si O O Si O Si O O O O Si O O O O O O O O O O Si O Si O Si O O O O O Si O O O O O Hf O Hf Hf Hf Hf O O O O Hf O O Hf O O Hf O O Hf O O Hf O O O Hf O O O O Hf O Hf Hf O O O Hf O Hf O Hf O Hf O O Hf O O O O O O O O O O Hf Hf O Hf O Hf O O Hf O O O O O O V O O O O O O Ta Ta O O Ta Ta O V O O O Ta O Ta O O", "tags": "0001011001011100000101101101110001101010100110110100101011000011010100011111211122112121222222122211211121212212221112121112222121121121221221121111111111111111111111111111", "positions_angstrom": [[5.747, 2.725, 7.801], [1.735, 3.892, 5.832], [0.318, 4.396, 7.979], [6.169, 3.201, 9.328], [6.294, 5.914, 7.661], [3.463, 4.132, 10.727], [2.155, 4.043, 9.796], [0.259, 4.372, 6.351], [9.318, 0.576, 5.571], [10.32, 4.791, 13.413], [5.131, 6.697, 5.565], [8.866, 8.248, 12.383], [0.812, 4.876, 9.452], [8.02, 4.399, 12.014], [8.843, 1.992, 6.231], [10.344, 5.91, 5.948], [7.461, 5.685, 8.763], [9.013, 8.357, 6.21], [1.593, 8.544, 7.935], [6.428, 7.73, 10.915], [6.5, 4.325, 5.61], [5.491, 8.738, 10.072], [1.548, 0.266, 11.483], [5.953, 2.95, 6.212], [1.511, 7.99, 9.431], [5.754, 6.984, 12.2], [3.918, 0.04, 8.797], [10.244, 4.66, 10.665], [9.482, 5.144, 12.031], [4.173, 8.928, 9.167], [9.634, 3.344, 5.741], [9.035, 6.769, 6.412], [1.346, 0.962, 8.603], [2.01, 0.288, 13.035], [4.971, 1.729, 15.223], [6.416, 5.857, 6.032], [0.338, 8.758, 10.2], [2.049, 9.017, 6.452], [6.743, 2.34, 10.599], [10.226, 0.905, 8.634], [7.061, 6.526, 10.05], [4.352, 7.884, 7.904], [3.193, 3.701, 6.56], [1.202, 6.433, 9.4], [10.52, 5.539, 14.889], [0.735, 9.336, 5.595], [2.945, 8.371, 10.078], [4.067, 0.382, 18.342], [9.304, 1.963, 7.8], [7.237, 2.935, 12.072], [8.743, 6.346, 7.985], [9.842, 10.011, 7.907], [3.477, 0.897, 13.243], [4.4, 3.028, 5.647], [7.636, 8.651, 11.427], [3.531, 5.275, 7.041], [4.835, 3.962, 9.87], [3.346, 3.106, 11.949], [7.236, 1.981, 5.896], [2.794, 10.474, 6.56], [9.833, 9.723, 6.307], [7.792, 6.409, 5.457], [0.141, 10.116, 11.037], [8.424, 2.006, 12.734], [3.943, 6.858, 6.668], [9.828, 0.747, 10.192], [7.516, 4.09, 9.08], [9.808, 9.59, 12.326], [2.828, 7.73, 5.854], [3.059, 2.506, 7.682], [2.815, 0.906, 7.912], [5.945, 2.892, 13.014], [0.202, 3.324, 18.334], [5.706, 0.575, 20.287], [9.165, 5.733, 20.49], [0.501, 8.877, 18.902], [0.49, 5.872, 23.754], [8.402, 8.185, 13.912], [8.297, 6.774, 16.974], [0.68, 1.907, 19.858], [2.24, 8.537, 22.649], [7.488, 5.873, 23.754], [1.017, 4.868, 16.031], [0.812, 1.152, 13.783], [7.49, 7.125, 22.17], [5.664, 8.276, 20.463], [9.239, 8.536, 22.652], [4.699, 2.9, 18.467], [7.487, 4.401, 22.366], [5.736, 3.286, 22.656], [0.488, 9.652, 22.366], [9.237, 4.725, 24.181], [7.49, 0.621, 23.76], [7.487, 1.875, 22.178], [2.736, 3.643, 17.414], [0.489, 0.62, 23.76], [5.743, 9.974, 24.182], [2.239, 4.723, 24.184], [9.17, 4.399, 18.988], [2.312, 3.013, 20.481], [7.491, 9.654, 22.363], [7.454, 0.222, 18.594], [7.422, 6.868, 20.16], [6.119, 9.874, 14.109], [5.734, 1.917, 24.133], [8.643, 0.229, 15.079], [2.237, 7.165, 24.122], [0.403, 7.169, 19.986], [5.738, 7.168, 24.124], [3.987, 5.873, 23.752], [3.947, 1.707, 19.979], [3.985, 4.4, 22.364], [9.237, 9.972, 24.184], [9.24, 1.915, 24.133], [2.276, 9.836, 18.303], [9.086, 8.318, 20.468], [1.257, 2.736, 16.464], [2.236, 1.913, 24.135], [9.052, 9.463, 18.726], [5.736, 4.727, 24.178], [5.657, 9.676, 18.793], [1.966, 6.085, 19.076], [9.894, 6.352, 18.234], [2.236, 3.283, 22.659], [0.488, 7.124, 22.169], [3.989, 7.126, 22.169], [2.241, 9.971, 24.18], [5.707, 5.699, 20.359], [9.241, 7.166, 24.126], [9.508, 0.641, 19.832], [8.906, 8.747, 16.725], [0.488, 1.873, 22.177], [2.258, 8.034, 20.588], [4.374, 4.822, 13.812], [9.237, 3.285, 22.658], [3.95, 7.033, 19.974], [3.986, 1.874, 22.177], [5.741, 8.537, 22.65], [9.288, 3.044, 20.529], [3.991, 0.62, 23.76], [3.993, 9.653, 22.366], [5.816, 3.113, 20.595], [7.589, 1.619, 20.055], [0.489, 4.4, 22.367], [9.401, 6.774, 11.972], [3.437, 7.357, 13.581], [7.496, 3.134, 18.679], [3.708, 9.568, 15.447], [6.108, 9.976, 16.612], [4.299, 6.192, 12.822], [7.365, 8.132, 18.586], [6.78, 7.453, 15.863], [3.924, 8.391, 18.526], [2.179, 0.495, 20.049], [1.296, 1.095, 17.695], [7.372, 5.513, 18.357], [2.165, 8.135, 15.081], [7.5, 9.077, 15.295], [1.542, 9.0, 16.571], [1.811, 9.323, 13.633], [4.056, 2.737, 13.724], [2.622, 5.459, 17.409], [9.063, 5.649, 15.568], [5.061, 10.52, 15.306], [2.575, 2.886, 14.866], [3.061, 6.704, 16.09], [4.376, 5.56, 18.297], [9.525, 1.524, 14.177], [3.472, 5.646, 11.387], [5.804, 4.239, 19.012], [0.688, 7.001, 14.632], [9.884, 2.715, 15.512]]}, "run_times": ["melt and quench of 2 cells with the learned potential PET-MAD, 64 runs (172 atoms): 2,149 to 5,078 s each on 4 vCPUs (AMD EPYC, Intel Xeon).", "r²SCAN relaxation, 128 runs (172 atoms): 144 to 738 s each on 16 vCPUs (AMD EPYC, Intel Xeon).", "HSE06 single point, 4 runs (172 atoms): 580 to 1,245 s each on 16 vCPUs (AMD EPYC, Intel Xeon)."]}